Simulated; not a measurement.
{"formula": "C10H9N3O2S2", "space_group": "P-1", "property": "electric field gradients and quadrupole couplings", "method": {"name": "r²SCAN+rVV10", "program": "dft", "known_error": "In our tests on 74 crystals, 83 quadrupole couplings of various elements lay typically 10% from the measured ones, and within 25% four times in five, though small ones can be far off."}, "notes": ["The gradients are for atoms at rest. Vzz is the tensor's principal value of largest size. A coupling is the size of eQVzz/h, for the isotope's tabulated quadrupole moment Q (Stone, IAEA, INDC(NDS)-0833, 2021). A site's number counts its element's sites in the structure's order.", "Our tests had no ²H, and no ¹⁴N in a molecule. Where water or a CH₃, NH₃ or NH₄ group turns, a measured coupling is an average, and can be far smaller."], "caution": "Some of these results are doubtful; see the notes after them.", "values": {"sites": {"C1": {"Vzz_1e21_V_per_m2": -1.65, "asymmetry": 0.54}, "C2": {"Vzz_1e21_V_per_m2": 4.51, "asymmetry": 0.06}, "C3": {"Vzz_1e21_V_per_m2": 3.22, "asymmetry": 0.2}, "C4": {"Vzz_1e21_V_per_m2": -1.73, "asymmetry": 0.52}, "C5": {"Vzz_1e21_V_per_m2": -3.13, "asymmetry": 0.38}, "C6": {"Vzz_1e21_V_per_m2": 3.72, "asymmetry": 0.43}, "C7": {"Vzz_1e21_V_per_m2": 2.25, "asymmetry": 0.24}, "C8": {"Vzz_1e21_V_per_m2": 1.9, "asymmetry": 0.25}, "C9": {"Vzz_1e21_V_per_m2": 1.39, "asymmetry": 0.33}, "C10": {"Vzz_1e21_V_per_m2": -3.41, "asymmetry": 0.19}, "H1": {"Vzz_1e21_V_per_m2": 2.84, "asymmetry": 0.09, "isotope": "2H", "quadrupole_coupling_size_MHz": 0.196, "highest_NQR_line_MHz": 0.151}, "H2": {"Vzz_1e21_V_per_m2": 2.71, "asymmetry": 0.08, "isotope": "2H", "quadrupole_coupling_size_MHz": 0.187, "highest_NQR_line_MHz": 0.144}, "H3": {"Vzz_1e21_V_per_m2": 2.75, "asymmetry": 0.06, "isotope": "2H", "quadrupole_coupling_size_MHz": 0.19, "highest_NQR_line_MHz": 0.145}, "H4": {"Vzz_1e21_V_per_m2": 2.55, "asymmetry": 0.1, "isotope": "2H", "quadrupole_coupling_size_MHz": 0.176, "highest_NQR_line_MHz": 0.136}, "H5": {"Vzz_1e21_V_per_m2": 2.61, "asymmetry": 0.22, "isotope": "2H", "quadrupole_coupling_size_MHz": 0.181, "highest_NQR_line_MHz": 0.145}, "H6": {"Vzz_1e21_V_per_m2": 2.66, "asymmetry": 0.07, "isotope": "2H", "quadrupole_coupling_size_MHz": 0.184, "highest_NQR_line_MHz": 0.141}, "H7": {"Vzz_1e21_V_per_m2": 2.79, "asymmetry": 0.07, "isotope": "2H", "quadrupole_coupling_size_MHz": 0.193, "highest_NQR_line_MHz": 0.148}, "H8": {"Vzz_1e21_V_per_m2": 2.66, "asymmetry": 0.21, "isotope": "2H", "quadrupole_coupling_size_MHz": 0.184, "highest_NQR_line_MHz": 0.148}, "H9": {"Vzz_1e21_V_per_m2": 2.89, "asymmetry": 0.1, "isotope": "2H", "quadrupole_coupling_size_MHz": 0.2, "highest_NQR_line_MHz": 0.155}, "O1": {"Vzz_1e21_V_per_m2": 17.2, "asymmetry": 0.75, "isotope": "17O", "quadrupole_coupling_size_MHz": 10.7, "highest_NQR_line_MHz": 2.94}, "O2": {"Vzz_1e21_V_per_m2": 13.5, "asymmetry": 0.48, "isotope": "17O", "quadrupole_coupling_size_MHz": 8.37, "highest_NQR_line_MHz": 2.41}, "N1": {"Vzz_1e21_V_per_m2": -8.38, "asymmetry": 0.77, "Vzz_axis": "at 40° to its shortest bond (to C)", "isotope": "14N", "quadrupole_coupling_size_MHz": 4.14, "highest_NQR_line_MHz": 3.91}, "N2": {"Vzz_1e21_V_per_m2": -7.0, "asymmetry": 0.34, "Vzz_axis": "at 53° to its shortest bond (to C)", "isotope": "14N", "quadrupole_coupling_size_MHz": 3.46, "highest_NQR_line_MHz": 2.89}, "N3": {"Vzz_1e21_V_per_m2": -6.69, "asymmetry": 0.9, "Vzz_axis": "at 90° to the line to its nearest atom, an H", "isotope": "14N", "quadrupole_coupling_size_MHz": 3.3, "highest_NQR_line_MHz": 3.22}, "S1": {"Vzz_1e21_V_per_m2": 16.8, "asymmetry": 0.82, "isotope": "33S", "quadrupole_coupling_size_MHz": 28.2, "highest_NQR_line_MHz": 15.6}, "S2": {"Vzz_1e21_V_per_m2": 20.4, "asymmetry": 0.55, "isotope": "33S", "quadrupole_coupling_size_MHz": 34.3, "highest_NQR_line_MHz": 18.0}}}, "structure": {"cell": {"a": 6.07, "b": 7.927, "c": 11.885, "alpha": 82.62, "beta": 76.42, "gamma": 89.75}, "sites": [["C", "2i", 0.0108, 0.3252, 0.1551], ["C", "2i", 0.1458, 0.2608, 0.6827], ["C", "2i", 0.2363, 0.8592, 0.5624], ["C", "2i", 0.24, 0.7036, 0.9779], ["C", "2i", 0.2626, 0.9913, 0.627], ["C", "2i", 0.2842, 0.1791, 0.2321], ["C", "2i", 0.3663, 0.7164, 0.5644], ["C", "2i", 0.4222, 0.9788, 0.6931], ["C", "2i", 0.4432, 0.167, 0.3034], ["C", "2i", 0.4724, 0.2996, 0.3686], ["H", "2i", 0.0239, 0.3546, 0.6639], ["H", "2i", 0.1056, 0.2178, 0.7767], ["H", "2i", 0.1104, 0.871, 0.5107], ["H", "2i", 0.2691, 0.0712, 0.185], ["H", "2i", 0.2499, 0.43, 0.3124], ["H", "2i", 0.3169, 0.3176, 0.6554], ["H", "2i", 0.3436, 0.615, 0.5148], ["H", "2i", 0.3868, 0.4787, 0.9225], ["H", "2i", 0.4486, 0.0783, 0.7435], ["O", "2i", 0.1224, 0.1243, 0.6188], ["O", "2i", 0.3516, 0.4413, 0.3664], ["N", "2i", 0.1327, 0.5517, 0.8431], ["N", "2i", 0.161, 0.3136, 0.2233], ["N", "2i", 0.267, 0.5706, 0.9163], ["S", "2i", 0.0143, 0.8184, 0.9439], ["S", "2i", 0.3931, 0.75, 0.0699]], "relaxed_in": "r²SCAN+rVV10", "starting_structure": "a measured one from the Crystallography Open Database"}, "ground_state": {"method": "r²SCAN+rVV10", "program": "dft", "energy_above_hull_meV_per_atom": 275, "magnetic_order": "none"}, "notes_on_the_results": {"notes": ["By Löwdin's projections, N1's p orbital along the axis of Vzz holds 1.53 electrons, and the two across it 1.11 each on average; N2's p orbital along the axis of Vzz holds 1.53 electrons, and the two across it 1.21 each on average; N3's p orbital along the axis of Vzz holds 1.50 electrons, and the two across it 1.18 each on average. These counts move charge from anions to cations, so they compare only between sites with like neighbours, and to about 0.03 electron. In our tests such counts followed large changes of a gradient, but not always those of about 10%.", "Where the asymmetry is near 1, Vzz's sign and axis say little.", "The remaining notes are on the crystal's structure and ground state.", "Its volume ends 6% smaller than in the measured structure from which it began. The calculation leaves out thermal and zero-point expansion.", "In our tests on crystals of molecules, so narrow a gap in r²SCAN+rVV10 was typically 25 to 40% narrower than HSE06's, which may itself be too narrow."]}, "run_times": {"this_property": ["r²SCAN+rVV10 single point with electric field gradients (52 atoms, 72 k-points): 24 s on 16 vCPUs (AMD EPYC).", "r²SCAN+rVV10 single point (52 atoms, 72 k-points): 37 s on 16 vCPUs (AMD EPYC).", "Together these used 16 vCPU-minutes."]}}